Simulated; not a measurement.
{"formula": "MgRh2PdB", "space_group": "P4/mmm", "property": "orbital make-up of the electronic states", "method": {"name": "r²SCAN, with Löwdin's projections of the states", "program": "our DFT code", "known_error": "In our tests on 61 crystals, our DFT code and VASP agreed within 0.05 eV on a centre and 1 point on a share nine times in ten, but another choice of orbitals often changes a share by 10 to 60% of itself, and typically moves a centre by 0.1 eV, or by 0.3 for an early metal's d and 0.7 for a metal's p."}, "notes": ["Our DFT code projects the states on free atoms' orbitals, made orthogonal by Löwdin's method, and our own script averages over energy, so counts and shares are approximate.", "A shell's centre is the mean energy of the middle 80% of its filled states, over all its element's atoms, and its marks are the means around their 10% and 90% points. Its count includes its share of the bonds, so a formally empty shell has one too.", "Energies are from the Fermi level, and states are counted down to −12 eV, or −17 for B 2p. A shell may have gaps between its marks, so its centre is a mean and needn't be a level. Weight in a distant band can pull a mark far out, and the centre too.", "Densities of states are of both spins, and are converged to about 5%, except beside narrow peaks and in dips. Those at the Fermi level are averaged over about 0.1 eV, so beside a steep edge they take in its tail.", "The rest of the states lies in shells that aren't named, such as most elements' outer s, or in no orbital, as between the atoms. Most metals' empty p shells aren't projected on, so their neighbours' counts and shares take in part of that weight."], "caution": "The crystal's structure or ground state is in some doubt; see the notes after the results.", "values": {"filled_shells": {"Rh 4d": {"electrons_per_atom": 8.4, "centre_eV": -2.22, "lower_mark_eV": -4.9, "upper_mark_eV": -0.5}, "Pd 4d": {"electrons_per_atom": 9.2, "centre_eV": -3.31, "lower_mark_eV": -5.4, "upper_mark_eV": -1.3}, "B 2p": {"electrons_per_atom": 2.4, "centre_eV": -4.37, "lower_mark_eV": -6.3, "upper_mark_eV": -1.0}}, "states_at_the_fermi_level_per_eV_per_atom": 0.63, "mean_states_per_eV_per_atom_in_ranges_from_the_fermi_level": {"−1.5 to 0 eV": 1.13, "−0.3 to 0 eV": 0.85, "0 to 0.3 eV": 0.53, "0 to 1.5 eV": 0.25}, "shares_at_the_fermi_level_percent": {"Rh 4d": 69, "Pd 4d": 17, "B 2p": 3, "the rest": 11}, "states_at_the_fermi_level_per_eV_per_atom_of_its_element": {"Rh 4d": 1.1, "Pd 4d": 0.52, "B 2p": 0.088}}, "structure": {"cell": {"a": 4.085, "c": 4.124}, "sites": [["Mg", "1a", 0, 0, 0], ["Rh", "2e", 0, 0.5, 0.5], ["Pd", "1c", 0.5, 0.5, 0], ["B", "1d", 0.5, 0.5, 0.5]], "relaxed_in": "r²SCAN", "starting_structure": "a calculated one from the Alexandria database"}, "ground_state": {"method": "r²SCAN", "program": "our DFT code", "energy_above_hull_meV_per_atom": 90, "magnetic_order": "ferromagnetic", "kind_of_order_is_decided_in_this_method": false}, "notes_on_the_results": {"notes": ["Within 1.5 eV of the Fermi level the density of states, per eV and atom and averaged over about 0.1 eV, is highest (1.31) at −1.30 eV. Within 1.5 eV of the Fermi level it is lowest (0.050) at +0.70 eV.", "The remaining notes are on the crystal's structure and ground state.", "The magnetic order is undecided, since the lowest states are too close to rank with confidence. DFT often gives a metal weak moments that the real one lacks, so this one's may not be real."]}, "run_times": {"this_property": ["Our DFT code, r²SCAN single point with density of states (5 atoms, 9×9×9 k-mesh, 16×16×16 k-mesh for the density of states, spin-polarised): 21 s on 16 vCPUs (Intel Xeon)."]}}